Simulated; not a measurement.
{"formula": "CaTi2O5", "space_group": "Pbam", "property": "point defect", "of": {"defect": "Ni on Ti's site", "site": ["Ti", "4h", 0.1152, 0.6424, 0.5]}, "method": {"name": "r²SCAN supercell at one k-point, searched from several starting structures in PBEsol, relaxed in VASP, given its energies by single points in our DFT code, corrected for its size, and set against HSE06's band edges", "program": "VASP 6.6.1 for the supercells' structures, with our DFT code for their energies, our DFT code for the band edges and the permittivity, and pydefect 0.10.1 for the correction", "known_error": "Twenty-nine levels of Ti to Cu, nearly all in tetrahedral semiconductors, were 0.2 eV from measured ones on average, but both in gaps of over 3.5 eV were 0.8 too high; formation energies were 0.5 eV off for Schottky and Frenkel pairs, nearly all in halides, and a like calculation of neutral oxygen vacancies was 0.8 eV off. All those tests but the oxygen vacancies' had VASP's energies for the supercells, and not our DFT code's. The cells weren't relaxed again in our DFT code, which would usually change the energies only slightly. A capture's relaxation and emission peak are more sensitive to that."}, "notes": ["The remaining notes are on the crystal's structure and ground state.", "In a wide-gap oxide of Ti, V, Nb, Ta, Mo or W, the gap in r²SCAN is typically 0 to 15% below the measured edge of absorption, by our tests."], "caution": "Some of these results are doubtful; see the notes after them.", "values": {"host_band_gap_eV": 4.29, "stable_charges": [4, 3, 2, 1, 0, -1, -2], "further_charges_may_be_stable": true, "transition_levels": [{"charges": "+4/+3", "above_valence_band_eV": 0.22, "below_conduction_band_eV": 4.07}, {"charges": "+3/+2", "above_valence_band_eV": 0.8, "below_conduction_band_eV": 3.5}, {"charges": "+2/+1", "above_valence_band_eV": 0.84, "below_conduction_band_eV": 3.46}, {"charges": "+1/0", "above_valence_band_eV": 1.07, "below_conduction_band_eV": 3.22}, {"charges": "0/-1", "above_valence_band_eV": 1.29, "below_conduction_band_eV": 3.0}, {"charges": "-1/-2", "above_valence_band_eV": 2.67, "below_conduction_band_eV": 1.62}], "formation_energy_with_fermi_level_at_valence_band_top_eV": {"+4": -0.88, "+3": -0.66, "+2": 0.14, "+1": 0.97, "0": 2.04, "-1": 3.33, "-2": 6.0, "-3": 10.41}, "formation_energy_with_fermi_level_in_mid_gap_eV": 1.18, "growth_for_these_energies": {"favours_the_defect": "most", "chemical_potentials_from_elements_at_0_K_eV": {"Ni": -1.25, "Ti": -7.83}, "in_equilibrium_with": ["O₂ gas at 1000 K and 1 bar", "solid CaTiO₃ from the Materials Project", "solid NiTiO₃ from the Materials Project"]}, "unpaired_electrons": {"+4": null, "+3": 5, "+2": 4, "+1": 3, "0": 2, "-1": 1, "-2": 2}, "capture_of_a_carrier": {"charge_before": -2, "captures": "hole", "zero_phonon_line_eV": 2.67, "relaxation_energy_eV": 0.96, "mean_phonon_energy_meV": 66, "huang_rhys_factor": 14.5, "classical_barrier_to_nonradiative_capture_eV": 0.76, "emission_peak_if_radiative_eV": 1.71, "emission_width_at_300_K_eV": 0.64}}, "structure": {"cell": {"a": 7.559, "b": 8.531, "c": 5.854}, "sites": [["Ca", "4g", 0.1362, 0.3353, 0], ["Ti", "4e", 0, 0, 0.2407], ["Ti", "4h", 0.1152, 0.6424, 0.5], ["O", "4f", 0, 0.5, 0.2871], ["O", "4g", 0.1566, 0.0564, 0], ["O", "4h", 0.1585, 0.0742, 0.5], ["O", "8i", 0.1046, 0.7946, 0.2606]], "relaxed_in": "r²SCAN", "starting_structure": "a guess, made by putting other elements into another crystal's structure, and relaxing or resizing it with learned potentials"}, "ground_state": {"method": "r²SCAN", "program": "our DFT code", "energy_above_hull_meV_per_atom": 0, "magnetic_order": "none"}, "notes_on_the_results": {"notes": ["Charges from +4 to −4 were calculated, in a supercell of 64 atoms whose images lie 9.6 Å apart. There, at one mean-value k-point, away from Γ, VASP relaxed 50 defect structures with PBEsol, and then, with r²SCAN, the best at each charge that the defect held. A relaxation stops, often at its first step in the second functional, once it is predicted to gain under 4 meV more in the first or 8 meV in the second, and that gain is counted. One that runs out of steps may have up to 50 meV left. The size correction (after Kumagai and Oba) uses a static permittivity of 15 to 44 by axis. Of two sites it is on the one that is lowest at a charge of −2, by 0.62 eV in PBEsol. Its other charges were started only there, and on another site its levels may differ.", "Aligned by the mean electrostatic potential, HSE06's valence-band top lies 0.66 eV below r²SCAN's, and its conduction-band bottom 0.56 eV above r²SCAN's, whose gap is 3.07 eV with the supercell's settings. Unless it is said below, a deep level stays put while those edges move, so its depth changes by that edge's shift.", "The formation energies and levels are from single points in our DFT code with r²SCAN, at the same k-point, on the structures that VASP relaxed: the perfect cell's and the defect's at charges of +4, +3, +2, +1, 0, −1, −2, −3 and −4. The elements' energies are our DFT code's too, as the chemical potentials are. The structures, the spins, the orbitals that decide which states count and the relaxation that follows a capture are VASP's. So are r²SCAN's own gap and band edges above, and the energy by which the perfect crystal traps a carrier, which therefore compares only roughly with the energies here.", "At a charge of −2, with two unpaired electrons and 83% of the atoms' spin on one Ni, it has 5 O at 1.95 to 2.02 Å, where Ti had 5 O at 1.81 to 1.95 Å. At a charge of −1, with one unpaired electron and 81% of the atoms' spin on one Ni, it has 5 O at 1.87 to 1.99 Å, where Ti had 5 O at 1.81 to 1.95 Å. At a charge of 0, with two unpaired electrons and 63% of the atoms' spin on one Ni, it has 5 O at 1.86 to 1.88 Å, where Ti had 5 O at 1.81 to 1.95 Å. At a charge of +1, with three unpaired electrons and 64% of the atoms' spin on one Ni and one O, it has 5 O at 1.82 to 1.85 Å, where Ti had 5 O at 1.81 to 1.95 Å. At a charge of +2, with four unpaired electrons and 52% of the atoms' spin on one Ni and one O, it has 5 O at 1.79 to 1.86 Å, where Ti had 5 O at 1.81 to 1.95 Å.", "At a charge of −2 the defect can capture a hole from the valence-band top, which frees 2.67 eV. The atoms then move, by 1.6 amu^½ Å in mass-weighted distance, and give 0.96 eV to phonons, so the emission peaks at 1.71 eV. Of that relaxation, 0.28 eV is the correction for the cell's size, mostly for the ions' polarisation beyond it. The motion and its forces are only those within the cell. By the forces that set off that motion, the phonons' mean energy is 66 meV, and so the Huang–Rhys factor is 14. That makes the band 0.59 eV wide at half its height in the cold, and 0.64 eV at 300 K. The two states' parabolas cross 0.76 eV up, which is the classical barrier to capture without light. Any error in HSE06's gap passes into these energies. Stiff modes rule the phonons' mean energy, so the Huang–Rhys factor is a lower bound. This isn't the light of a transition within Ni's own d or f shells, which wasn't calculated. The hole is taken from its band's edge, though by this method it first traps itself in this crystal, by 0.72 eV, which would lower the zero-phonon line by as much. In our tests in GaN, this method's emission peaks were 0.15 to 0.9 eV too low.", "Where Ni has a partly filled d or f shell, its levels are less sure, since r²SCAN misplaces such a shell. At a charge of −4 a state with two unpaired electrons lay lowest in PBEsol, but had some of its charge in a band. So the one that was kept, with no unpaired electrons, may be an excited state, and that charge more stable than it seems. That near the valence-band top, and at so high a charge, (+4/+3) may not lie in the gap at all, given the error of the correction for the cell's size.", "Where this defect's charge is +4, an atom has left its site, or a carrier lies some way off, so the defect has no clear centre. The size correction's point charge is then put at whichever of several places, among the defect's parts, makes the correction largest. One point charge describes so extended a defect only roughly, so that energy and its levels are less sure.", "With the Fermi level at the valence-band top, the formation energy is 15.71 eV at a charge of −4. By these runs that charge is never stable, and in a larger cell the defect may not keep it.", "O₂ is taken as no richer than at 1000 K and 1 bar, and all else is at 0 K. With the Fermi level less than 0.22 eV above the valence-band top, or less than 1.29 eV below the conduction-band bottom, its energy is below zero, so it would form until it had pushed the Fermi level back.", "At a charge of −3, where it isn't stable, the last carriers may be the band's own, which only so small a cell holds near the defect. The level (+4/+3) lies inside r²SCAN's own valence band, and would leave the gap if it moved with that edge to HSE06's. By this method, the last hole at a charge of +4, +3 and +2 is bound hardly more deeply, if at all, than one that traps itself in the perfect crystal, which gains 0.72 eV with its self-interaction avoided. So it may belong or pass to the host, and those charges may not be stable. The charges +2, +1 and 0 are stable by 0.12 eV at most, which is within this method's error, so they may not all be stable. Its structure at a charge of +4 and +3 isn't described here, and may differ by bonds that are broken or made. Only the nearest neighbours are listed, so longer bonds may be left out. In such a compound of Ti, HSE06's gap may be too wide as well as too narrow, and the levels' depths err with it. The edges' error also passes into the formation energies of charged states, and of those with a shallow or localised carrier.", "This study doesn't settle the spin at a charge of +4, so no value is given for it."]}, "run_times": {"this_property": ["Our DFT code, r²SCAN single point (32 atoms, 24 k-points): 18 s on 4 vCPUs (AMD EPYC).", "Our DFT code, HSE06 single point with band energies (32 atoms, 16 k-points, bands at 4 k-points): 3.1 min on 16 vCPUs (AMD EPYC).", "Our DFT code, r²SCAN single point with band energies (32 atoms, 54 k-points, bands at 4 k-points): 24 s on 4 vCPUs (AMD EPYC).", "Our DFT code, r²SCAN DFPT Γ-point phonons, permittivity and Born charges with their ground state (32 atoms, 24 k-points, further k-points of its own for the field's response): 92 s on 16 vCPUs (AMD EPYC).", "pydefect, finite-size charge corrections, 61 runs: 2 to 4 s each on 4 vCPUs, summing to 2.5 min.", "Our DFT code, r²SCAN single point, 10 runs (64 atoms, 1 k-point): from 17 s to 2.7 min (spin-polarised, charged cell) on 4 vCPUs (Intel Xeon), summing to 13 min.", "Its runs, timed or not, include those on the perfect crystal, and any on an element, but not those behind its hull of competing phases."]}}